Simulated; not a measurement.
{"material": "amorphous Zn₆₆Si₂₂Ga₁₂ oxide", "family": "amorphous oxide semiconductors", "design": {"base": "Zn", "second": "Si", "second_percent": 22, "third": "Ga", "third_percent": 12, "fourth": null, "fourth_percent": 0}, "nominal_atomic_percent": {"Ga": 5.26, "O": 56.14, "Si": 9.65, "Zn": 28.95}, "method": "One cell of this glass, which learned potentials quenched from the melt and DFT then relaxed. One cell's values scatter about the glass's. Springs kept the hot anions from pairing. So fast a quench leaves more disorder than a real glass has, and the composition may really crystallise or unmix. VASP then calculated the cells in r²SCAN+rVV10 at one k-point, without spin. A cell counts as relaxed if no force is over 0.15 eV/Å. A learned potential proposes how the ions follow a strain or a field, and directions in which it slides are pinned. That can leave one cell's modulus a fifth too high. The moduli are Voigt's averages, an upper bound. Neighbours are counted within 1.32 times the cation's usual distance to its three nearest anions, and their means are over the cations. The mean bond length averages each kind of bond's median. The formation energy is from the elements' crystals and molecules, whose runs had their own cutoff and k-meshes, with no correction. The electrons' responses are plain r²SCAN's. ε∞ is from our DFT code, by perturbation theory on a 3×3×3 mesh, with the cells as VASP had relaxed them. The ions' part of κ is VASP's, with Born charges from a finite field at one k-point. The spectrum is VASP's, of independent electrons on a 3×3×3 mesh, with the empty bands raised by HSE06's shift. Tauc's line is fitted where α is 30,000 to 200,000 per cm, and no gap is given where it ends well below the cells' lowest transitions. The index is at 633 nm, from our DFT code's ε∞, with that spectrum's dispersion.", "check_against_measurements": {"summary": "Against measurements on dense films and bulk glasses of oxides and oxynitrides, this method's mean error, and its root-mean-square error in a change, were: density 1% low and 5% (45 cases); Young's modulus 18% low and 21% (29 cases); index 1% high and 3% (34 cases); dielectric constant κ 3% low and 37% (76 cases); Tauc gap 13% low and 23% (31 cases, and 1 with no value). Over amorphous materials of all sorts, they were 1% high and 2% for 50 bond lengths, and 1% high and 13% for 53 coordination numbers. No formation energy or thermal conductivity was compared. Those cases had ε∞ from VASP's finite field at one k-point, so the index and κ with our DFT code's ε∞ haven't been compared with measurements.", "properties": {"density": {"bar": "met", "least_change_taken_as_resolved": "12%"}, "Young's modulus": {"bar": "missed, with an error in a change of 21% (23% among films), against a bar of 11% and 64% for predicting no change", "least_change_taken_as_resolved": "26%"}, "refractive index": {"bar": "missed, with an error in a change of 4.1% among films, against a bar of 3.5% and 19% for predicting no change", "least_change_taken_as_resolved": "7%"}, "dielectric constant κ": {"bar": "missed, with an error in a change of 37% (45% among films), against a bar of 15% and 90% for predicting no change", "least_change_taken_as_resolved": "57%"}, "mean bond length": {"bar": "missed, with an error in a change of 2.7% among films, against a bar of 2% and 22% for predicting no change", "least_change_taken_as_resolved": "4%"}, "mean coordination number": {"bar": "missed, with an error in a change of 13% (15% among films), against a bar of 10% and 69% for predicting no change", "least_change_taken_as_resolved": "17%"}}}, "atoms_in_the_cell": {"Ga": 6, "O": 56, "Si": 9, "Zn": 29}, "density_g_per_cm3": 4.628, "youngs_modulus_gpa": 83.177, "mean_coordination": 4.273, "mean_bond_length_angstrom": 1.913, "formation_energy_ev_per_atom": -1.999, "static_dielectric_constant": 9.946, "refractive_index": 1.857, "bulk_modulus_gpa": 74.688, "shear_modulus_gpa": 31.641, "electronic_dielectric_constant": 3.349, "hse06_gap_between_levels_at_gamma_ev": 3.537, "failures": [], "structure_from_the_learned_potential": {"cubic_cell_side_angstrom": 10.817, "positions_angstrom": {"Ga": [[2.526, 8.786, 1.548], [0.375, 8.009, 8.215], [0.053, 2.857, 6.943], [5.294, 7.771, 2.248], [6.647, 1.937, 1.713], [6.444, 10.199, 6.244]], "O": [[8.684, 5.877, 2.157], [1.596, 3.109, 5.997], [10.562, 1.647, 0.293], [10.24, 6.474, 9.307], [1.749, 9.319, 7.81], [5.584, 2.683, 9.3], [2.687, 8.893, 10.505], [7.03, 8.673, 2.265], [5.275, 8.669, 6.313], [6.856, 5.037, 9.558], [1.282, 5.145, 2.462], [6.308, 5.902, 4.829], [3.384, 7.014, 5.163], [10.399, 2.787, 3.362], [10.713, 4.604, 7.598], [6.674, 3.193, 6.417], [5.182, 8.81, 0.613], [2.445, 0.758, 6.865], [2.757, 10.532, 2.147], [4.073, 4.269, 0.415], [1.163, 4.351, 9.952], [0.926, 8.327, 2.37], [8.201, 2.719, 9.037], [3.443, 4.514, 3.822], [7.793, 3.351, 3.78], [10.617, 7.63, 6.518], [6.422, 0.389, 4.719], [5.312, 2.494, 2.877], [7.902, 0.693, 2.183], [2.553, 1.338, 10.065], [9.783, 4.925, 4.686], [9.441, 8.995, 3.539], [4.58, 9.869, 9.077], [4.885, 8.757, 3.749], [4.243, 2.447, 5.96], [7.964, 7.879, 10.21], [1.703, 6.498, 8.4], [7.185, 3.291, 0.637], [10.729, 1.667, 8.283], [2.385, 2.558, 1.735], [7.883, 9.134, 5.659], [2.942, 9.559, 5.332], [3.445, 7.28, 1.991], [4.528, 7.113, 9.559], [2.508, 1.492, 4.245], [8.078, 10.52, 10.205], [9.381, 2.554, 5.864], [0.112, 0.004, 2.388], [5.553, 0.917, 0.508], [4.692, 5.099, 7.19], [6.863, 0.443, 7.65], [5.843, 5.974, 1.863], [9.652, 8.99, 0.895], [0.531, 10.302, 5.491], [8.011, 6.353, 7.113], [10.129, 9.252, 9.085]], "Si": [[1.846, 10.118, 6.407], [4.144, 8.455, 5.125], [0.558, 5.397, 8.868], [10.425, 9.266, 2.309], [6.996, 3.433, 9.856], [4.286, 8.633, 10.102], [9.291, 3.379, 4.42], [2.737, 1.978, 5.788], [8.991, 9.151, 10.195]], "Zn": [[9.659, 1.536, 2.026], [4.636, 4.353, 2.325], [3.568, 6.266, 8.109], [8.143, 7.418, 1.333], [9.325, 1.222, 9.67], [6.135, 2.296, 4.746], [9.784, 5.929, 6.324], [6.753, 5.035, 6.652], [8.258, 6.359, 9.039], [6.009, 0.425, 9.359], [9.831, 9.017, 5.465], [4.114, 2.339, 10.714], [4.397, 5.283, 5.279], [3.773, 1.333, 2.647], [2.591, 6.297, 3.411], [6.988, 7.473, 5.715], [1.649, 3.343, 3.449], [1.487, 0.949, 1.033], [7.937, 1.996, 7.19], [7.583, 9.982, 3.658], [5.017, 3.158, 7.529], [5.357, 5.711, 10.72], [7.247, 5.239, 3.231], [2.147, 4.391, 0.861], [2.655, 10.52, 9.118], [0.951, 2.423, 9.711], [10.339, 5.517, 2.75], [1.517, 10.679, 3.78], [6.711, 10.108, 0.947]]}}, "structure_relaxed_by_dft": {"cubic_cell_side_angstrom": 10.751, "positions_angstrom": {"Ga": [[2.453, 8.67, 1.461], [0.278, 8.005, 8.188], [0.088, 2.846, 6.85], [5.216, 7.752, 2.237], [6.76, 2.122, 2.092], [6.336, 10.136, 6.114]], "O": [[8.627, 5.852, 2.072], [1.591, 3.067, 5.832], [10.57, 1.522, 0.233], [10.159, 6.465, 9.249], [1.635, 9.314, 7.796], [5.673, 2.44, 9.37], [2.651, 8.832, 10.35], [6.918, 8.676, 2.263], [5.195, 8.603, 6.349], [6.84, 4.889, 9.498], [1.29, 5.122, 2.414], [6.258, 5.825, 4.797], [3.31, 6.899, 5.304], [10.454, 2.724, 3.297], [10.661, 4.589, 7.524], [6.664, 3.174, 6.457], [5.085, 8.824, 0.621], [2.435, 0.743, 6.822], [2.728, 10.388, 2.113], [4.084, 4.284, 0.39], [1.143, 4.337, 9.885], [0.822, 8.135, 2.174], [8.257, 2.645, 8.974], [3.38, 4.507, 3.833], [7.843, 3.289, 3.596], [10.54, 7.618, 6.457], [6.194, 0.398, 4.596], [5.319, 2.746, 3.088], [7.92, 0.69, 2.256], [2.6, 1.385, 9.969], [9.74, 4.914, 4.577], [9.369, 8.812, 3.479], [4.586, 9.896, 9.018], [4.794, 8.608, 3.805], [4.224, 2.467, 6.085], [7.769, 7.817, 10.102], [1.683, 6.505, 8.338], [7.311, 3.161, 0.688], [10.734, 1.61, 8.158], [2.468, 2.521, 1.709], [7.785, 9.095, 5.523], [2.825, 9.433, 5.325], [3.394, 7.194, 1.982], [4.559, 7.123, 9.427], [2.686, 1.409, 4.209], [7.831, 10.501, 10.147], [9.361, 2.55, 5.751], [0.108, 10.675, 2.379], [5.355, 1.056, 1.105], [4.693, 5.046, 7.225], [6.948, 0.411, 7.469], [5.846, 5.991, 1.805], [9.461, 8.994, 0.841], [0.459, 10.324, 5.434], [7.976, 6.349, 7.049], [9.868, 9.269, 8.97]], "Si": [[1.748, 10.071, 6.372], [4.048, 8.348, 5.181], [0.562, 5.393, 8.802], [10.307, 9.146, 2.231], [7.067, 3.3, 9.865], [4.269, 8.622, 10.0], [9.32, 3.351, 4.293], [2.765, 1.947, 5.743], [8.75, 9.119, 10.111]], "Zn": [[9.673, 1.487, 1.96], [4.596, 4.421, 2.32], [3.534, 6.326, 7.968], [7.924, 7.359, 1.307], [9.346, 1.097, 9.538], [5.925, 2.296, 4.895], [9.74, 5.905, 6.222], [6.722, 5.015, 6.656], [8.182, 6.283, 8.979], [6.096, 0.359, 9.158], [9.742, 8.98, 5.389], [4.136, 2.307, 0.053], [4.361, 5.153, 5.307], [3.962, 1.238, 2.607], [2.547, 6.264, 3.448], [6.91, 7.421, 5.662], [1.706, 3.31, 3.407], [1.573, 0.903, 1.01], [7.999, 1.978, 7.098], [7.569, 9.948, 3.622], [5.047, 3.147, 7.667], [5.345, 5.696, 10.589], [7.235, 5.22, 3.217], [2.163, 4.375, 0.835], [2.636, 10.524, 9.014], [0.973, 2.418, 9.618], [10.313, 5.615, 2.632], [1.53, 10.643, 3.729], [6.514, 10.219, 1.079]]}}, "run_times": ["r²SCAN response to a field in our DFT code, 4 runs (96 to 100 atoms): 24 to 30 s each on one H100."]}